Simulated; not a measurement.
{"formula": "Y4Bi3P", "space_group": "Cmmm", "property": "electric field gradients and quadrupole couplings", "method": {"name": "r²SCAN+rVV10", "program": "dft", "known_error": "In our tests on 74 crystals, 83 quadrupole couplings of various elements lay typically 10% from the measured ones, and within 25% four times in five, though small ones can be far off."}, "notes": ["The gradients are for atoms at rest. Vzz is the tensor's principal value of largest size. A coupling is the size of eQVzz/h, for the isotope's tabulated quadrupole moment Q (Stone, IAEA, INDC(NDS)-0833, 2021, and for Bi arXiv:2503.19488). A site's number counts its element's sites in the structure's order. The gradients are calculated with harder PAW data than usual, which can change the gradients at elements other than Bi by about a tenth.", "Spin–orbit coupling is left out, which can move the gradients at and beside Bi. In our tests it moved some heavy elements' by next to nothing, and Bi's in Bi₂Se₃ by over half."], "caution": "Some of these results are doubtful; see the notes after them.", "structure": {"cell": {"a": 8.726, "b": 12.28, "c": 4.317}, "sites": [["Y", "4g", 0.231, 0, 0], ["Y", "4j", 0, 0.2394, 0.5], ["Bi", "2c", 0.5, 0, 0.5], ["Bi", "4e", 0.25, 0.25, 0], ["P", "2d", 0, 0, 0.5]], "relaxed_in": "r²SCAN+rVV10", "starting_structure": "a calculated one from the Alexandria database"}, "values": {"sites": {"Y1": {"Vzz_1e21_V_per_m2": -0.58, "asymmetry": 0.1}, "Y2": {"Vzz_1e21_V_per_m2": 0.56, "asymmetry": 0.28}, "Bi1": {"Vzz_1e21_V_per_m2": -2.62, "asymmetry": 0.66, "Vzz_axis": "along a", "isotope": "209Bi", "quadrupole_coupling_size_MHz": 26.7, "highest_NQR_line_MHz": 4.29}, "Bi2": {"Vzz_1e21_V_per_m2": 2.19, "asymmetry": 0.94, "Vzz_axis": "at 51° to its shortest bond (to Y)", "isotope": "209Bi", "quadrupole_coupling_size_MHz": 22.3, "highest_NQR_line_MHz": 3.44}, "P": {"Vzz_1e21_V_per_m2": 0.5, "asymmetry": 0.77}}}, "ground_state": {"method": "r²SCAN+rVV10", "program": "dft", "energy_above_hull_meV_per_atom": 61, "magnetic_order": "none"}, "notes_on_the_results": {"notes": ["At Bi1, a coarser mesh of k-points changes the gradient by 6%.", "At Bi2, a coarser mesh of k-points changes the gradient by 9%.", "By Löwdin's projections, Bi1's p orbital along the axis of Vzz holds 1.33 electrons, and the two across it 1.31 each on average; Bi2's p orbital along the axis of Vzz holds 1.31 electrons, and the two across it 1.32 each on average. These counts move charge from anions to cations, so they compare only between sites with like neighbours, and to about 0.03 electron. In our tests an imbalance of under 0.2 electron followed the gradient poorly.", "At Y1, Y2 and P, a coarser mesh of k-points may change the gradient by up to a quarter, or by 0.04 × 10²¹ V/m² where it is small.", "Where the asymmetry is near 1, Vzz's sign and axis say little."]}, "run_times": {"this_property": ["r²SCAN+rVV10 single point with electric field gradients, 2 runs (8 atoms, 800 eV cutoff): 33 s (864 k-points) and 57 s (1,920 k-points) on 16 vCPUs (AMD EPYC).", "r²SCAN+rVV10 single point (8 atoms, 384 k-points): 9 s on 16 vCPUs (AMD EPYC).", "Together these used 26 vCPU-minutes."]}}